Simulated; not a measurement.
{"material": "amorphous SiO₂/largely crystalline HfO₂ with an oxide layer of 75% Dy and 25% Y", "family": "dipole layers between amorphous silica and largely crystalline hafnia", "design": {"dopant": "Y", "codopant": "Dy", "share": 75}, "added_cations_1e14_per_cm2": {"Dy": 5.44, "Y": 1.81}, "method": "Learned potentials made this structure. NEP89 quenched the two films, and PET-MAD relaxed them, and then, with every mass set to 25 u, melted the middle of the stack at 5000 K, held it at 3200 K for 4.5 ps, cooled it to 1400 K in 9 ps and then to 100 K, and relaxed it. r²SCAN in our DFT code at 500 eV (PAW, Γ point, dipole correction) then relaxed it for up to 12 steps, towards 0.12 eV/Å. Atoms tagged 0 stayed where the potentials put them, and those tagged 2 moved as one body. The undoped stacks' and crystalline oxides' values were calculated beforehand in our DFT code, with the same PAW files. A threshold shift is the vacuum step of a blank, which is the same stack with a layer of HfO₂, less this stack's. The learned potential is poor for open 4f shells, so it melted Y in place of Dy, and only the DFT relaxation tells the two apart. There Dy is trivalent, with its 4f electrons held in the core, so their levels are left out of the gap.", "check_against_measurements": "This method missed its check: for six elements, differences between mean shifts were 0.32 V off, where 0.25 was allowed and predicting no change gives 0.44. That supports a large change's direction, and not its size. The other quantities are unchecked. Measured with Dy alone, in other stacks: about −0.25 V from a 1 nm cap, of which an unknown share reached the interface (Van Elshocht et al., Journal of Vacuum Science and Technology B 27, 209, 2009). Measured with Y alone, in other stacks: −0.14 V for 0.1 nm of its oxide, and −0.22 V for 0.7 nm (Zheng et al., IEEE Transactions on Electron Devices, 2022).", "limits": "There is no silicon channel, gate metal or fixed charge, and the layer was put at the interface by hand. The potentials have no explicit long-range electrostatics. PET-MAD's energies favour large dipoles more than r²SCAN's do, so it probably exaggerates differences between layers. The slab's free faces can set its gap. The melt's height is fixed by an assumed volume for each oxide, which the added thickness mostly repeats.", "note": "This is one small glass. Its step scatters from glass to glass by 0.6 to 1.2 V, depending on the layer, so only the mean of many is a prediction. A state's shares are as our DFT code divides it among the atoms, and another division would give other shares.", "caution": "Some of these results are doubtful; see the notes after them.", "zero_of_the_shifts": "The blank only adds HfO₂ to HfO₂, which should shift nothing, yet its vacuum step lies 0.26 ± 0.05 V from that of the stack with no layer, for an unknown cause. So the zero of these shifts is unsure by about that much, and those from the blank were mostly more negative than the measured ones.", "threshold_shift_of_all_cells_V": {"mean": -0.321, "standard_error": 0.068, "cells": 128, "mean_from_the_stack_with_no_layer": -0.056}, "r2SCAN": {"vacuum_step_hafnia_less_silica_eV": -1.256, "slab_gap_eV": 4.179, "highest_filled_state_shares": {"Si": 0.04, "O": 0.94, "Hf": 0.01, "Dy": 0.01, "Y": 0.01}, "lowest_empty_state_shares": {"Si": 0.01, "O": 0.49, "Hf": 0.44, "Dy": 0.04, "Y": 0.02}, "threshold_shift_V": -0.36, "largest_force_left_eV_per_angstrom": 0.111, "dopants": {"Dy": {"effective_coordination_number": 5.09, "oxygen_bond_angstrom": 2.273, "share_of_its_oxygens_on_Si": 0.5, "share_of_its_oxygens_on_Hf": 0.58}, "Y": {"effective_coordination_number": 4.88, "oxygen_bond_angstrom": 2.218, "share_of_its_oxygens_on_Si": 0.91, "share_of_its_oxygens_on_Hf": 0.18}}, "Si_O_Si_bridges": 39, "oxygens_on_one_Si": 18, "O_O_bonds": 0}, "structure_from_the_learned_potentials": {"cell_angstrom": [10.5, 10.5, 29.0], "elements": "Si O Si O O O O O O Si O O O O Si Si O Si O Si O O O O Si O Si Si O O Si O O Si Si Si O O O Si O Si O O O Si Si Si Si O O O O O O O O O O O Si Si O O Si O O Si O O O O Hf O O O O O O O O O O O Hf Hf Hf O Hf O O O O O Hf Hf O O Hf O Hf O O O Hf O O O O Hf Hf O O Hf O O O O Hf Hf O O Hf Hf O O Hf O O Hf O O O Hf Hf O O O Hf O Hf O Hf O Dy Dy O Y Y O Dy O O O Dy O O O O O Dy Dy O O", "tags": "11101010110010101110000110000110000010011010110111100110111000100001110011112122211211121222111221212222121122212221211121121112211112211221222211111111111111111111", "positions_angstrom": [[2.804, 8.737, 15.827], [0.015, 0.956, 10.232], [3.134, 9.768, 11.335], [9.895, 1.526, 6.112], [3.901, 0.634, 10.887], [2.95, 8.216, 5.39], [5.002, 6.297, 11.558], [3.954, 6.67, 8.814], [9.609, 10.218, 12.461], [0.3, 0.618, 11.809], [7.539, 0.433, 5.343], [5.524, 9.154, 5.315], [2.105, 7.468, 15.07], [8.316, 4.594, 7.755], [6.708, 9.204, 10.934], [4.426, 3.384, 8.638], [3.572, 2.595, 12.664], [7.196, 4.586, 8.94], [2.089, 2.495, 10.337], [0.412, 2.685, 6.655], [1.203, 8.597, 7.301], [1.874, 0.763, 8.279], [1.94, 2.366, 6.238], [7.014, 6.028, 9.67], [6.549, 6.338, 11.205], [10.326, 4.081, 6.09], [7.068, 9.426, 5.785], [8.041, 10.284, 8.384], [0.317, 2.795, 8.284], [5.536, 8.629, 9.957], [9.57, 1.45, 16.057], [9.375, 7.399, 7.335], [2.1, 6.208, 6.884], [9.219, 7.242, 5.718], [4.06, 9.236, 6.044], [2.875, 1.327, 7.089], [8.797, 2.964, 12.34], [3.12, 4.274, 8.309], [8.546, 5.795, 5.393], [7.439, 3.642, 11.791], [6.548, 10.154, 12.193], [1.636, 7.568, 6.111], [7.377, 7.773, 11.562], [5.764, 4.244, 8.284], [7.474, 3.528, 10.161], [3.538, 2.197, 11.102], [8.265, 1.59, 6.22], [4.213, 8.265, 9.075], [0.574, 6.818, 10.514], [4.579, 3.064, 10.216], [7.712, 10.012, 9.923], [0.289, 7.352, 5.185], [3.415, 0.221, 6.045], [9.937, 5.859, 11.151], [3.84, 8.938, 12.474], [9.588, 9.929, 8.049], [7.26, 5.217, 12.179], [2.979, 8.863, 9.962], [1.71, 10.306, 11.955], [7.849, 1.303, 7.799], [10.303, 8.498, 8.098], [2.657, 5.803, 8.359], [1.573, 5.966, 9.559], [7.112, 9.356, 7.417], [8.732, 4.411, 6.211], [4.313, 8.902, 7.596], [8.168, 8.371, 5.184], [1.064, 1.76, 9.294], [1.169, 7.47, 11.885], [10.436, 8.032, 9.636], [4.19, 2.051, 7.735], [7.878, 3.098, 5.719], [5.889, 4.197, 19.718], [0.541, 4.942, 16.206], [9.633, 5.775, 13.895], [1.064, 0.566, 19.829], [0.734, 4.164, 23.816], [6.765, 5.344, 15.515], [4.235, 4.165, 23.816], [0.735, 9.414, 23.816], [9.487, 1.755, 21.806], [4.12, 0.384, 20.114], [1.967, 5.089, 13.43], [7.735, 9.412, 23.815], [5.365, 6.394, 16.403], [2.29, 5.432, 15.342], [6.196, 7.2, 19.606], [4.236, 9.413, 23.816], [0.731, 4.883, 18.235], [5.986, 9.73, 21.996], [5.984, 1.757, 21.806], [9.486, 9.73, 21.995], [5.906, 5.598, 18.265], [9.402, 5.797, 18.172], [0.62, 9.76, 18.39], [2.484, 8.263, 23.387], [4.232, 6.973, 23.754], [6.645, 0.132, 17.469], [9.486, 3.013, 23.388], [2.953, 3.237, 15.248], [4.236, 5.598, 22.286], [7.738, 4.164, 23.816], [7.738, 6.971, 23.756], [4.237, 1.723, 23.763], [9.488, 7.176, 19.657], [2.485, 4.482, 21.998], [6.691, 7.874, 17.41], [4.321, 8.288, 16.296], [9.486, 4.477, 21.994], [5.986, 3.013, 23.389], [9.486, 8.262, 23.387], [3.295, 1.133, 17.724], [0.736, 6.971, 23.76], [4.237, 0.351, 22.29], [2.48, 7.009, 21.802], [4.28, 5.735, 20.241], [0.736, 1.722, 23.762], [1.8, 3.189, 18.35], [3.62, 3.07, 17.158], [2.747, 1.729, 19.692], [2.487, 1.76, 21.808], [9.535, 8.486, 17.982], [8.106, 9.2, 16.76], [2.486, 3.015, 23.391], [0.844, 8.263, 19.745], [4.341, 8.143, 19.324], [2.638, 7.068, 19.704], [5.987, 4.48, 21.998], [5.986, 7.006, 21.804], [7.038, 2.061, 17.128], [7.486, 5.619, 20.225], [7.806, 8.249, 19.925], [0.741, 5.714, 20.157], [7.737, 0.348, 22.289], [0.735, 5.6, 22.286], [7.009, 2.84, 18.875], [8.645, 8.089, 15.193], [7.736, 1.721, 23.758], [0.737, 0.35, 22.289], [4.259, 3.16, 19.2], [7.738, 5.597, 22.287], [9.489, 7.006, 21.804], [5.986, 8.263, 23.386], [2.487, 9.734, 21.999], [4.985, 3.84, 14.103], [3.279, 6.926, 12.717], [4.312, 5.923, 14.495], [2.182, 1.431, 14.125], [7.886, 0.994, 13.104], [2.782, 10.101, 15.017], [4.593, 9.906, 18.06], [0.391, 1.665, 15.272], [8.223, 0.715, 15.32], [3.847, 5.062, 16.785], [9.479, 7.623, 12.906], [6.38, 2.794, 12.709], [8.84, 2.814, 16.602], [2.155, 9.11, 17.34], [5.444, 2.687, 16.141], [9.693, 0.344, 17.282], [0.083, 4.285, 12.594], [8.865, 5.831, 15.897], [2.071, 6.285, 18.0], [0.633, 1.981, 12.62]]}, "structure_after_r2SCAN": {"cell_angstrom": [10.5, 10.5, 29.0], "elements": "Si O Si O O O O O O Si O O O O Si Si O Si O Si O O O O Si O Si Si O O Si O O Si Si Si O O O Si O Si O O O Si Si Si Si O O O O O O O O O O O Si Si O O Si O O Si O O O O Hf O O O O O O O O O O O Hf Hf Hf O Hf O O O O O Hf Hf O O Hf O Hf O O O Hf O O O O Hf Hf O O Hf O O O O Hf Hf O O Hf Hf O O Hf O O Hf O O O Hf Hf O O O Hf O Hf O Hf O Dy Dy O Y Y O Dy O O O Dy O O O O O Dy Dy O O", "tags": "11101010110010101110000110000110000010011010110111100110111000100001110011112122211211121222111221212222121122212221211121121112211112211221222211111111111111111111", "positions_angstrom": [[2.74, 8.495, 15.65], [-0.006, 0.923, 10.207], [3.107, 9.694, 11.285], [9.895, 1.526, 6.112], [3.852, 0.561, 10.794], [2.95, 8.216, 5.39], [4.971, 6.239, 11.478], [3.954, 6.67, 8.814], [9.561, 10.1, 12.373], [0.259, 0.515, 11.77], [7.539, 0.433, 5.343], [5.524, 9.154, 5.315], [2.007, 7.261, 14.882], [8.316, 4.594, 7.755], [6.678, 9.167, 10.91], [4.426, 3.384, 8.638], [3.548, 2.434, 12.631], [7.198, 4.58, 8.926], [2.046, 2.479, 10.355], [0.412, 2.685, 6.655], [1.203, 8.597, 7.301], [1.874, 0.763, 8.279], [1.94, 2.366, 6.238], [7.022, 6.026, 9.637], [6.518, 6.299, 11.162], [10.326, 4.081, 6.09], [7.068, 9.426, 5.785], [8.041, 10.284, 8.384], [0.317, 2.795, 8.284], [5.507, 8.621, 9.932], [9.528, 1.13, 15.992], [9.375, 7.399, 7.335], [2.1, 6.208, 6.884], [9.219, 7.242, 5.718], [4.06, 9.236, 6.044], [2.875, 1.327, 7.089], [8.773, 2.922, 12.289], [3.12, 4.274, 8.309], [8.546, 5.795, 5.393], [7.419, 3.607, 11.749], [6.492, 10.117, 12.16], [1.636, 7.568, 6.111], [7.331, 7.735, 11.536], [5.764, 4.244, 8.284], [7.467, 3.503, 10.123], [3.513, 2.121, 11.062], [8.265, 1.59, 6.22], [4.192, 8.256, 9.058], [0.527, 6.772, 10.466], [4.55, 3.028, 10.21], [7.704, 9.977, 9.918], [0.289, 7.352, 5.185], [3.415, 0.221, 6.045], [9.879, 5.783, 11.016], [3.82, 8.837, 12.392], [9.588, 9.929, 8.049], [7.235, 5.181, 12.134], [2.919, 8.816, 9.907], [1.685, 10.229, 11.918], [7.849, 1.303, 7.799], [10.303, 8.498, 8.098], [2.657, 5.803, 8.359], [1.568, 5.945, 9.546], [7.112, 9.356, 7.417], [8.732, 4.411, 6.211], [4.313, 8.902, 7.596], [8.168, 8.371, 5.184], [1.045, 1.743, 9.286], [1.095, 7.376, 11.865], [10.428, 8.028, 9.63], [4.19, 2.051, 7.735], [7.878, 3.098, 5.719], [5.842, 3.892, 19.483], [0.441, 4.647, 15.969], [9.636, 5.604, 13.735], [0.978, 0.246, 19.615], [0.654, 3.827, 23.56], [6.687, 5.047, 15.287], [4.156, 3.828, 23.56], [0.655, 9.077, 23.56], [9.407, 1.418, 21.551], [4.026, 0.066, 19.868], [1.958, 4.937, 13.28], [7.656, 9.076, 23.56], [5.32, 6.146, 16.203], [2.216, 5.212, 15.215], [6.104, 6.902, 19.375], [4.157, 9.076, 23.56], [0.588, 4.534, 17.991], [5.906, 9.393, 21.74], [5.904, 1.42, 21.551], [9.407, 9.393, 21.74], [5.864, 5.297, 18.043], [9.284, 5.473, 17.938], [0.512, 9.428, 18.199], [2.405, 7.926, 23.131], [4.152, 6.636, 23.498], [6.526, -0.165, 17.248], [9.407, 2.676, 23.133], [2.842, 3.053, 15.125], [4.156, 5.261, 22.03], [7.658, 3.827, 23.561], [7.658, 6.634, 23.501], [4.157, 1.386, 23.507], [9.389, 6.844, 19.413], [2.406, 4.145, 21.742], [6.624, 7.579, 17.197], [4.232, 8.0, 16.134], [9.407, 4.14, 21.738], [5.906, 2.676, 23.134], [9.407, 7.925, 23.131], [3.235, 0.874, 17.496], [0.656, 6.634, 23.504], [4.157, 0.014, 22.035], [2.4, 6.672, 21.546], [4.194, 5.41, 19.983], [0.657, 1.386, 23.506], [1.742, 2.902, 18.146], [3.58, 2.815, 16.99], [2.654, 1.427, 19.456], [2.408, 1.424, 21.552], [9.461, 8.14, 17.736], [8.009, 8.927, 16.588], [2.406, 2.678, 23.135], [0.756, 7.93, 19.52], [4.237, 7.82, 19.08], [2.554, 6.718, 19.441], [5.907, 4.144, 21.742], [5.907, 6.669, 21.548], [6.987, 1.744, 16.895], [7.428, 5.316, 19.983], [7.721, 7.948, 19.685], [0.655, 5.371, 19.9], [7.657, 0.011, 22.033], [0.656, 5.263, 22.03], [6.937, 2.519, 18.638], [8.554, 7.844, 15.005], [7.656, 1.384, 23.502], [0.658, 0.013, 22.034], [4.197, 2.857, 19.019], [7.658, 5.26, 22.031], [9.409, 6.669, 21.548], [5.906, 7.926, 23.13], [2.407, 9.397, 21.743], [4.938, 3.676, 14.024], [3.226, 6.808, 12.635], [4.252, 5.758, 14.354], [2.151, 1.209, 14.062], [7.868, 0.925, 13.013], [2.815, 9.864, 14.866], [4.492, 9.629, 17.842], [0.428, 1.165, 15.329], [8.19, 0.438, 15.193], [3.825, 4.812, 16.605], [9.414, 7.494, 12.824], [6.359, 2.727, 12.62], [8.814, 2.535, 16.426], [2.066, 8.85, 17.147], [5.393, 2.427, 15.954], [9.488, 0.062, 17.256], [0.104, 4.182, 12.411], [8.782, 5.589, 15.685], [1.933, 5.949, 17.732], [0.544, 1.845, 12.651]]}, "notes_on_the_results": {"known_limit": "Where our DFT code holds a lanthanide's 4f shell in the core, it uses pslibrary's PAW files with an added f projector. That projector was set by agreement with VASP, so a repeat in VASP isn't wholly independent. "}, "run_times": ["melt and quench of 2 cells with the learned potential PET-MAD, 64 runs (164 atoms): 2,912 to 4,964 s each on 4 vCPUs (AMD EPYC, Intel Xeon).", "r²SCAN relaxation in our DFT code, 128 runs (164 atoms): 131 to 1,145 s each on 16 vCPUs (AMD EPYC, Intel Xeon).", "HSE06 single point in our DFT code, 4 runs (164 atoms): 548 to 1,209 s each on 16 vCPUs (AMD EPYC, Intel Xeon)."]}